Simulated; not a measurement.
{"formula": "Ga3AlP4", "space_group": "P-43m", "property": "a dopant's or impurity's charge states, levels and formation energy", "of": {"defect": "La on Al's site"}, "series": ["Guests on Al's site in Ga3AlP4 (P-43m)", "La on Al's site in different crystals"], "results": {"r²SCAN": {"method": {"name": "r²SCAN supercell at one k-point, searched from several starting structures in PBEsol, corrected for its size, and set against HSE06's band edges, with the energies of the states that are stable or nearly so from a larger supercell of 96 atoms", "program": "VASP 6.6.1 for the supercells and the alignment of the band edges, and our DFT code for the host's permittivities, gap in HSE06 and competing phases, with our own scripts for the search, the relaxations and the size correction", "known_error": "As it's run here, against 16 measured levels of s and p elements on a site (12 in Si or Ge), this method was 0.09 eV off on average, or 7% of the gap (34% at worst), where guessing mid-gap is 31% off. That passed our mark. It gave no value for 2 more. The tests of the method as it's run here weren't blind: the calculation, and our rules for which values count, were refined after results on those cases had been seen, though nothing was fitted to them. Localised holes have come out as much as 0.8 eV too deep, which for Zn in Ga₂O₃ was 108% of the measured depth. Formation energies were checked only for 8 interstitial 3d metals in Si, and were 0.43 eV (16%) from measured ones on average, and mostly too low.", "formation_energies": "They are VASP's, all raised by 0.03 eV, which is our DFT code's difference from it on single points at a charge of 0, each with its own elements. That is because VASP's PAW files here are lighter."}, "values": {"host_band_gap_in_HSE06_eV": 2.29, "stable_charges": [1, 0], "transition_levels": [{"charges": "+1/0", "rests_on": "the carrier's orbital in the distorted cell without it, which avoids self-interaction", "above_valence_band_eV": 0.2, "below_conduction_band_eV": 2.09}], "formation_energy_with_fermi_level_at_valence_band_top_eV": {"+1": 2.97, "0": 3.17, "-1": 5.75, "-2": 8.56}, "formation_energy_with_fermi_level_in_mid_gap_eV": 3.17, "growth_for_these_energies": {"favours_the_defect": "most", "chemical_potentials_from_elements_at_0_K_eV": {"La": -2.62, "Al": -0.49}, "in_equilibrium_with": ["solid AlP from the Materials Project", "solid LaP from the Materials Project"]}, "unpaired_electrons": {"+1": 1, "0": 0}}, "bader_charges": {"method": "Bader's partition of r²SCAN's density in our DFT code, on VASP's structures and spins, in units of e. They are usually much smaller than formal charges.", "by_the_cell's_charge": {"0": {"guest": 1.67, "atom_that_it_replaces": 2.21, "nearest_neighbours": [{"element": "P", "count": 4, "mean_charge": -1.11, "in_the_perfect_crystal": -1.24}]}}}, "second_code": {"method": "Our DFT code repeated the stable states in r²SCAN as single points on VASP's structures and spins, with its own PAW files and its own energies of the elements. It then searched each for a lower electronic state, with the spin free and the atoms held. The structures, the band edges, any change in a larger supercell and any hydrogen-like estimate are taken from the first calculation, so those aren't checked. For a localised carrier only the closed shell at its structure was repeated, since its energy is taken from that.", "levels_above_valence_band": {"(+1/0)": {"VASP_eV": 0.2, "dft_eV": 0.2, "difference_as_percent_of_the_gap": 0.0}}, "formation_energy_from_the_elements_in_mid_gap": {"VASP_eV": 1.02, "dft_eV": 1.04, "difference_as_percent": 2.6}, "search_by_charge": {"0": "It found no state more than 0.05 eV lower."}}}, "HSE06": {"method": {"name": "HSE06 supercell at one k-point, with the atoms relaxed from where r²SCAN left them after a search in PBEsol, and corrected for its size, with r²SCAN's changes of energy in a larger supercell of 96 atoms", "program": "Our DFT code, after the semilocal runs in VASP 6.6.1, with our own scripts for the search, the relaxations and the size correction", "known_error": "As it's run here, against 18 measured levels of s and p elements on a site (13 in Si or Ge), this method was 0.08 eV off on average, or 9% of the gap (36% at worst), and mostly too high, where guessing mid-gap is 32% off. That passed our mark. The tests of the method as it's run here weren't blind: the calculation, and our rules for which values count, were refined after results on those cases had been seen, though nothing was fitted to them. It usually binds a localised hole less deeply than the study in r²SCAN does."}, "values": {"host_band_gap_eV": 2.29, "stable_charges": [1, 0], "transition_levels": [{"charges": "+1/0", "above_valence_band_eV": 0.09, "below_conduction_band_eV": 2.2}]}}, "DD-RSH-CAM": {"method": {"name": "DD-RSH-CAM supercell at one k-point, with the atoms relaxed from where r²SCAN left them after a search in PBEsol, and corrected for its size, with r²SCAN's changes of energy in a larger supercell of 96 atoms", "program": "Our DFT code, after the semilocal runs in VASP 6.6.1, with our own scripts for the search, the relaxations and the size correction", "known_error": "As it's run here, against 16 measured levels of s and p elements on a site (13 in Si or Ge), this method was 0.10 eV off on average, or 10% of the gap (42% at worst), and mostly too high, where guessing mid-gap is 31% off. That passed our mark. It gave no value for 2 more. The tests of the method as it's run here weren't blind: the calculation, and our rules for which values count, were refined after results on those cases had been seen, though nothing was fitted to them. Localised holes have come out over 1 eV too deep, which for Li in MgO is over 150% of the measured depth."}, "values": {"host_band_gap_eV": 2.37, "stable_charges": [1, 0], "transition_levels": [{"charges": "+1/0", "above_valence_band_eV": 0.2, "below_conduction_band_eV": 2.17}]}}}, "formation_energy_from_the_elements_in_mid_gap": {"about": "The guest comes from its element at 0 K, and any atom that it replaces returns to its own, so no compound limits their chemical potentials. The Fermi level is in the middle of HSE06's gap, and each method has its own lowest charge there. The elements have r²SCAN's structures and magnetic orders in each method, but for weak moments and moves worth under 0.05 eV, and any change that r²SCAN found in a larger supercell is added in each. Unless it's noted otherwise, the r²SCAN and rev-vdW-DF2 values are VASP's, shifted by our DFT code's difference from it on single points in r²SCAN. The HSE06 value comes from the same code and supercells as its levels, with no dispersion forces. The rev-vdW-DF2 value comes from single points in VASP on r²SCAN's structures and spins, at each charge within 0.5 eV of the lowest in r²SCAN. HSE06's and rev-vdW-DF2's formation energies haven't been checked against measurements. HSE06's value rests on elemental La, and a hybrid is poorly suited to a metal with partly filled d bands.", "r²SCAN": {"program": "VASP, shifted towards our DFT code", "charge": 0, "energy_eV": 1.04}, "HSE06": {"program": "our DFT code", "charge": 0, "energy_eV": 1.06, "by_charge_with_fermi_level_at_valence_band_top_eV": {"+1": 0.97, "0": 1.06}}, "rev-vdW-DF2": {"program": "VASP, shifted towards our DFT code", "charge": 0, "energy_eV": 1.34}, "agreement": {"on_the_sign": "they agree", "spread_eV": 0.3, "spread_as_percent_of_the_mean_size": 26}}, "explaining_quantities": {"about": "These are for the first supercell, and the charges that came out stable, except those whose energy is only an estimate. Each functional relaxes from the last one's structure, and stops once it's predicted to gain under 8 meV more (16 in r²SCAN, after its first step), so distances may be a few hundredths of an Å off its own minimum, or still the last one's. One k-point can split bonds that should be equal, by as much as 6% for a soft centre in a narrow gap, and so a splitting of that size doesn't show a real distortion. A guest's move off its site may be false too. Orbitals are Kohn–Sham ones at the supercell's one k-point, which misses the band edges, and count from that functional's own valence-band top with no correction for the cell's charge, so they aren't transition levels. The nearest atoms needn't all be bonded.", "host_band_edges_on_r²SCAN's_structure_with_the_mean_potentials_aligned": {"r²SCAN": {"valence_band_top_eV": 0.0, "conduction_band_bottom_eV": 1.89}, "HSE06": {"valence_band_top_eV": -0.26, "conduction_band_bottom_eV": 2.03}}, "host_static_permittivity_in_r²SCAN_principal_values": [10.9, 10.9, 10.9], "r²SCAN": {"moments_and_shares": "within VASP's atomic spheres", "nearest_atoms_of_the_replaced_atom_Å": {"P": [2.36, 2.36, 2.36, 2.36]}, "by_charge": {"+1": {"nearest_atoms_Å": {"P": [2.72, 2.72, 2.79, 2.85]}, "guest_off_its_site_Å": 0.58, "largest_move_of_a_host_atom_Å": 0.69, "percent_of_the_trapped_carrier_on_the_guest": 18}, "0": {"no_atom_moved_in_this_functional": true, "nearest_atoms_Å": {"P": [2.73, 2.73, 2.75, 2.75]}, "guest_off_its_site_Å": 0.09, "largest_move_of_a_host_atom_Å": 0.43, "the_cell's_moment_μB": 0, "highest_filled_orbital": {"eV": -0.24, "percent_on_the_guest": 15}, "lowest_empty_orbital": {"eV": 2.05, "percent_on_the_guest": 12}}}}, "HSE06": {"moments_and_shares": "Hirshfeld's and Voronoi's, in our DFT code", "nearest_atoms_of_the_replaced_atom_Å": {"P": [2.36, 2.36, 2.36, 2.36]}, "by_charge": {"+1": {"nearest_atoms_Å": {"P": [2.7, 2.71, 2.8, 2.86]}, "guest_off_its_site_Å": 0.63, "largest_move_of_a_host_atom_Å": 0.66, "the_cell's_moment_μB": 1, "moment_on_the_guest_μB": 0.1, "highest_filled_orbital": {"eV": -0.34, "percent_on_the_guest": 6}, "lowest_empty_orbital": {"eV": 0.48, "percent_on_the_guest": 10}}, "0": {"nearest_atoms_Å": {"P": [2.74, 2.74, 2.75, 2.76]}, "guest_off_its_site_Å": 0.1, "largest_move_of_a_host_atom_Å": 0.44, "the_cell's_moment_μB": 0, "highest_filled_orbital": {"eV": -0.33, "percent_on_the_guest": 9}, "lowest_empty_orbital": {"eV": 2.49, "percent_on_the_guest": 5}}}}, "DD-RSH-CAM": {"moments_and_shares": "Hirshfeld's and Voronoi's, in our DFT code", "nearest_atoms_of_the_replaced_atom_Å": {"P": [2.35, 2.35, 2.35, 2.35]}, "by_charge": {"+1": {"nearest_atoms_Å": {"P": [2.71, 2.72, 2.8, 2.86]}, "guest_off_its_site_Å": 0.64, "largest_move_of_a_host_atom_Å": 0.68, "the_cell's_moment_μB": 1, "moment_on_the_guest_μB": 0.1, "highest_filled_orbital": {"eV": -0.31, "percent_on_the_guest": 6}, "lowest_empty_orbital": {"eV": 0.67, "percent_on_the_guest": 9}}, "0": {"nearest_atoms_Å": {"P": [2.75, 2.75, 2.76, 2.77]}, "guest_off_its_site_Å": 0.1, "largest_move_of_a_host_atom_Å": 0.46, "the_cell's_moment_μB": 0, "highest_filled_orbital": {"eV": -0.31, "percent_on_the_guest": 9}, "lowest_empty_orbital": {"eV": 2.62, "percent_on_the_guest": 4}}}}}, "structure": {"host": {"relaxed_in": "r²SCAN", "relaxed_by": "our DFT code", "cell": {"a": 5.459}, "sites": [["Ga", "3c", 0, 0.5, 0.5], ["Al", "1a", 0, 0, 0], ["P", "4e", 0.25, 0.25, 0.25]], "starting_structure": "an ordered model of a disordered alloy, made by putting other elements into a structure from the Materials Project or the Crystallography Open Database and relaxing it with the learned potential PET-OMat"}, "defect_in_r²SCAN": {"supercell_vectors_Å": [[-5.459, -5.459, 5.459], [-5.459, 5.459, 5.459], [-5.459, 0.0, -10.919]], "the_16_nearest_atoms_from_the_guest_by_charge_Å": {"+1": [["P", 1.14, 1.66, 1.83], ["P", 1.04, -1.86, -1.68], ["P", -2.02, 1.31, -1.41], ["P", -1.95, -1.54, 1.4], ["Ga", 2.27, 2.75, 0.04], ["Ga", 2.23, -0.13, -2.8], ["Ga", 2.24, -0.14, 2.9], ["Ga", 2.21, -2.95, 0.05], ["Ga", -0.6, 2.64, -2.72], ["P", 3.5, 1.22, -1.29], ["Ga", -0.61, -2.86, 2.77], ["Ga", -0.62, 2.74, 2.89], ["P", 3.49, -1.48, 1.4], ["Ga", -0.64, -2.99, -2.83], ["Ga", -3.33, 2.61, 0.0], ["P", 0.8, 3.97, -1.34]], "0": [["P", 1.61, 1.53, 1.59], ["P", -1.6, 1.5, -1.63], ["P", 1.52, -1.67, -1.57], ["P", -1.55, -1.69, 1.52], ["Ga", 0.0, 2.72, 2.78], ["Ga", -2.78, -0.12, 2.73], ["Ga", -2.81, 2.71, -0.04], ["Ga", 2.81, 2.72, -0.02], ["Ga", -0.01, 2.71, -2.83], ["Ga", 2.77, -0.12, -2.78], ["Ga", 2.8, -0.09, 2.78], ["Ga", -2.8, -0.09, -2.83], ["Ga", 0.0, -2.9, 2.77], ["Ga", 2.78, -2.9, -0.03], ["Ga", -2.79, -2.9, -0.02], ["Ga", -0.01, -2.9, -2.82]]}}}, "notes": {"on all the methods": ["Charges from +2 to −2 were calculated, in a supercell of 48 atoms whose images lie 9.5 Å apart. There, at one mean-value k-point, away from Γ, VASP relaxed 71 defect structures with PBEsol, and then, with r²SCAN, the best at each charge that the defect held. A relaxation stops, often at its first step in the second functional, once it is predicted to gain under 4 meV more in the first or 8 meV in the second (16 after its first step), and that gain is counted. One that runs out of steps may have up to 50 meV left. The size correction (after Kumagai and Oba) uses a static permittivity of 10.9. Of the structures in PBEsol, 40 began from random distortions, at charges of +2, +1, 0 and −1, and one of these came to no usable end. Where PBEsol left other forms near the best there, the lowest few were relaxed in r²SCAN too. Last, four in PBEsol began from the best structure of a nearby charge. That stage, with its finds carried to nearby charges, lowered the first supercell's own state by 0.08 eV at 0 and 0.09 eV at −1. Since the first supercell's size can decide between close structures, four more of them, at charges of +1 and 0, were relaxed in r²SCAN in a larger one too. No clearly lower state came of that.", "An electron that might trap itself beside it wasn't sought.", "Only the nearest neighbours are listed, so longer bonds may be left out.", "Every value leaves out spin–orbit coupling, which in r²SCAN narrows the host's gap by 0.02 eV (1%).", "The host was relaxed with its symmetry kept. On a coarser k-mesh that both codes took, VASP's gap with the supercell's PAW files differs from our DFT code's in HSE06 by +0.000 eV (+0.0%), and in DD-RSH-CAM by +0.007 eV (+0.3%).", "DD-RSH-CAM's share of exact exchange comes from the electronic permittivity in r²SCAN, and wasn't made self-consistent. Fitted to the screening in the random-phase approximation on r²SCAN's bands, its inverse range is 1.25 Å⁻¹.", "The search can still miss a lower structure. In 91 settled defects of a random sample, twelve further random starting structures at each charge that they held lowered the least energy at some Fermi level by over 0.1 eV in 11, in r²SCAN's first supercell. The median of those falls was 0.4 eV (17% of the gap), and the largest 1.9 eV. Counting unstable charges too, 27 of 424 states fell by over 0.1 eV. This record's values include no such further random structures.", "At a charge of 0 and −1, the stage with random starts replaced the search's earlier state, for a gain of under 0.5 eV. That earlier state may not have gone on to any larger supercell or hybrid, where it could be the lower. ", "To scale any error here, 0.1 eV is 4.4% of this crystal's gap in HSE06. The tests and other runs of ours that the methods' notes cite mostly used earlier builds of the programs."], "on r²SCAN": ["Aligned by the mean electrostatic potential, HSE06's valence-band top lies 0.26 eV below r²SCAN's, and its conduction-band bottom 0.14 eV above r²SCAN's, whose gap is 1.89 eV with the supercell's settings. Unless it is said below, a deep level stays put while those edges move, so its depth changes by that edge's shift.", "With r²SCAN, VASP also relaxed the states that are stable or nearly so in a larger supercell, of 96 atoms whose images lie 13.4 Å apart, and corrected them likewise. That changed their energies by +0.21 eV at +1, −0.02 eV at +1 with the hole trapped, +0.11 eV at 0 and +0.14 eV at −1. The results include those changes, while the structures are the first cell's. Any other charge takes the change of the nearest one that was repeated without a trapped carrier. Counting from the valence-band top, the first cell alone gave (+1/0) at 0.12 eV. A still larger cell might move the formation energy by up to as much again, either way.", "At the level (+1/0) the hole is localised on and around one P (one with 3 Ga and 1 La neighbours). Its energy is taken from the orbital that it empties, in the distorted cell with that orbital filled, since r²SCAN would spread it out, and moves with the valence-band top from r²SCAN to HSE06. No negative state was found to be stable in the gap (though the crossing (0/−1) lies only 0.29 eV inside the conduction band).", "At a charge of 0, it has 4 P at 2.74 Å, where Al had 4 P at 2.36 Å. At a charge of +1 the defect has the localised hole. 26% of its orbital is on one P, with 20% on another P and 18% on one La, up to 5.0 Å away. The first P's 3 bonds to Ga, of 2.33 Å, lengthen by between 0.00 and 0.05 Å, and its bond to La, of 2.73 Å, shortens by 0.01 Å. The P moves 0.22 Å relative to those neighbours.", "These energies put the crystal 3 meV per atom above its competing phases of other formulas, which is within the functional's error, so it is taken as level with them, which narrows the chemical potentials' range or fixes them.", "The following capture's numbers are only for information, and aren't settled, since the carrier is loosely trapped, and in an earlier test in GaN such a one's emission came out 0.8 eV too low, or 23% of its gap. At a charge of +1 the defect can capture an electron from the conduction-band bottom, which frees 2.09 eV. The atoms then move, by 7.5 amu^½ Å in mass-weighted distance, and give 0.32 eV to phonons, so the emission peaks at 1.77 eV. That relaxation includes its change of +0.01 eV from the first supercell to the larger one in r²SCAN, since that cell changed the two charges' energies unequally. Of the first supercell's 0.31 eV, 0.03 eV is the correction for the cell's size, mostly for the ions' polarisation beyond it. The motion and its forces are only those within the cell. By the forces that set off that motion, the phonons' mean energy is 18 meV, and so the Huang–Rhys factor is 18. That makes the band 0.18 eV wide at half its height in the cold, and 0.31 eV at 300 K. The two states' parabolas cross 2.4 eV up, which is the classical barrier to capture without light. Any error in HSE06's gap passes into these energies.", "Where La has a partly filled d or f shell, its levels are less sure, since r²SCAN misplaces such a shell.", "The supercell's shape and volume were held, and the strain around this La reaches its images, so the formation energies may be too high or too low.", "At a charge of −1 and −2, where it isn't stable, the last carriers may be the band's own, which only so small a cell holds near the defect. At a charge of +1 the hole is no deeper than so loose a carrier can come out too deep, so it may not be localised at all. In GaN, two holes that spread as far over their neighbours as this one still came out about 0.2 eV too deep, or 6% of its gap, in the larger supercell.", "The chemical potentials rest on energies at 0 K in r²SCAN, by our DFT code, of the elements, the host and any competing phases, each relaxed within its symmetry and searched for lower magnetic states in small cells. Those phases were picked from lists of known and predicted crystals by earlier calculations and learned potentials' estimates, so one may have been missed. Unmeasured cells that seem to be only the host with a little of the guest weren't counted.", "The formation energy depends only on the difference between the two chemical potentials, and other pairs may give the same."], "on HSE06": ["Our DFT code then relaxed the perfect cell and six of the defect's structures in HSE06, on the same lattice. The perfect cell's atoms hardly moved. The valence-band top and the gap of 2.29 eV are HSE06's by our DFT code for the crystal's own cell, whose atoms were relaxed likewise, but on a k-mesh and with its symmetry kept. That hardly changed the gap.", "At each structure's end our DFT code searched for a lower electronic state, with the net spin free. The atoms were held in that search, so it can miss a state that is lower only once they have moved. For the states that count it found none more than 0.03 eV lower.", "With r²SCAN, VASP also relaxed the states that are stable or nearly so in a larger supercell, of 96 atoms whose images lie 13.4 Å apart, and corrected them likewise. That changed their energies by −0.02 eV at +1, +0.11 eV at 0 and +0.14 eV at −1. HSE06 wasn't run in that cell, and its energies at those charges are given the same changes. Any other charge takes the change of the nearest one that was repeated without a trapped carrier. Where its own hole is spread and not trapped, that state takes the change of the one without it.", "As the Fermi level rises through the gap, the defect's charge goes from +1 to 0. (+1/0) lies 0.09 eV above the valence-band top and 2.20 eV below the conduction-band bottom. No negative state was found to be stable in the gap (though the crossing (0/−1) lies only 0.22 eV inside the conduction band).", "Counting from the valence-band top, the study from r²SCAN's energies, in the same gap, has (+1/0) at 0.20 eV. That study's energy at a charge of +1 isn't plain r²SCAN's, whose self-interaction tends to spread a carrier. The trapped hole's energy is taken from its orbital, as calculated in the same structure without that carrier.", "At a charge of 0, it has 4 P at 2.75 Å, where Al had 4 P at 2.36 Å. At a charge of +1, with one unpaired electron and 51% of the atoms' spin on two P, it has 4 P at 2.70 to 2.86 Å, where Al had 4 P at 2.36 Å, and lies 0.6 Å off the site.", "At a charge of −2 it can rearrange, but the best such structure that was found misses being stable by 0.67 eV where it comes nearest: it has 4 P at 2.69 to 3.25 Å and 3 Ga at 3.10 to 3.21 Å, where Al had 4 P at 2.36 Å, and lies 1.2 Å off the site.", "The defect's own relaxation in HSE06 gained 0.02 eV at +1, 0.00 eV at 0, 0.02 eV at −1 and 0.02 eV at −2.", "Where La has a partly filled d or f shell, its levels are less sure, since its starting structures and spins come from semilocal functionals, and a hybrid too can misplace such a shell.", "These further numbers aren't settled. A state at a charge of +2 isn't counted, since a carrier is held only weakly or loosely, and a distortion that wasn't calculated might trap it. If it is counted, then by HSE06's own states, at +2, +1, 0, −1 and −2, the uncounted state at a charge of +2 misses being stable by 0.71 eV.", "The level (+1/0) lies so near the valence-band top that the charge +1 may not be stable."], "on DD-RSH-CAM": ["Our DFT code then relaxed the perfect cell and six of the defect's structures in DD-RSH-CAM, on the same lattice. The perfect cell's atoms moved by up to 0.01 Å, which gained 0.01 eV, and the defect's structures were given the same moves beforehand. The valence-band top and the gap of 2.38 eV are DD-RSH-CAM's by our DFT code for the crystal's own cell, whose atoms were relaxed likewise, but on a k-mesh and with its symmetry kept. That widened the gap by 0.01 eV. DD-RSH-CAM's share of exact exchange falls from 100% at short range to 11% at long range, which is the inverse of the crystal's electronic permittivity, and is half way between at 0.4 Å.", "At each structure's end our DFT code searched for a lower electronic state, with the net spin free. The atoms were held in that search, so it can miss a state that is lower only once they have moved. For the states that count it found none more than 0.03 eV lower.", "With r²SCAN, VASP also relaxed the states that are stable or nearly so in a larger supercell, of 96 atoms whose images lie 13.4 Å apart, and corrected them likewise. That changed their energies by −0.02 eV at +1, +0.11 eV at 0 and +0.14 eV at −1. DD-RSH-CAM wasn't run in that cell, and its energies at those charges are given the same changes. Any other charge takes the change of the nearest one that was repeated without a trapped carrier. Where its own hole is spread and not trapped, that state takes the change of the one without it.", "No negative state was found to be stable in the gap (though the crossing (0/−1) lies only 0.16 eV inside the conduction band).", "Counting from the valence-band top, the study from r²SCAN's energies, in HSE06's gap of 2.3 eV, has (+1/0) at 0.20 eV. That puts (+1/0) 2.09 eV below HSE06's conduction-band bottom. That study's energy at a charge of +1 isn't plain r²SCAN's, whose self-interaction tends to spread a carrier. The trapped hole's energy is taken from its orbital, as calculated in the same structure without that carrier.", "At a charge of 0, it has 4 P at 2.76 Å, where Al had 4 P at 2.35 Å. At a charge of +1, with one unpaired electron and 51% of the atoms' spin on two P, it has 4 P at 2.71 to 2.86 Å, where Al had 4 P at 2.35 Å, and lies 0.6 Å off the site.", "At a charge of −2 it can rearrange, but the best such structure that was found misses being stable by 0.53 eV where it comes nearest: it has 4 P at 2.69 to 3.22 Å and 3 Ga at 3.11 to 3.21 Å, where Al had 4 P at 2.35 Å, and lies 1.2 Å off the site.", "The defect's own relaxation in DD-RSH-CAM gained 0.03 eV at +2, 0.02 eV at +1, 0.01 eV at 0, 0.01 eV at −1 and 0.04 eV at −2.", "That relaxation includes its change of +0.01 eV from the first supercell to the larger one in r²SCAN, since that cell changed the two charges' energies unequally. Of the first supercell's 0.29 eV, 0.03 eV is the correction for the cell's size, mostly for the ions' polarisation beyond it. The motion and its forces are only those within the cell. By the forces that set off that motion, the phonons' mean energy is 18 meV, and so the Huang–Rhys factor is 17. That makes the band 0.17 eV wide at half its height in the cold, and 0.30 eV at 300 K. The two states' parabolas cross 2.9 eV up, which is the classical barrier to capture without light. Any error in DD-RSH-CAM's gap passes into these energies. Stiff modes rule the phonons' mean energy, so the Huang–Rhys factor is a lower bound. This hybrid's light, as it's calculated here, wasn't checked against measurement.", "Where La has a partly filled d or f shell, its levels are less sure, since its starting structures and spins come from semilocal functionals, and a hybrid too can misplace such a shell."]}, "run_times": ["HSE06 single point, with a search for lower states, in our DFT code (48 atoms): 96 s on 8 vCPUs (AMD EPYC).", "HSE06 relaxation, with a search for lower states, in our DFT code, 7 runs (48 atoms): 35 to 522 s each on 8 vCPUs (AMD EPYC, Intel Xeon).", "HSE06 band edges of the host in our DFT code (8 atoms): 6 s on 16 vCPUs (AMD EPYC).", "HSE06 relaxation of the host's own cell in our DFT code (8 atoms): 9 s on 8 vCPUs (AMD EPYC).", "HSE06 band edges of the host in our DFT code (8 atoms): 7 s on 8 vCPUs (AMD EPYC).", "DD-RSH-CAM single point, with a search for lower states, in our DFT code, 2 runs (48 atoms): 71 to 88 s each on 8 vCPUs (AMD EPYC).", "DD-RSH-CAM relaxation, with a search for lower states, in our DFT code, 7 runs (48 atoms): 55 to 522 s each on 8 vCPUs (AMD EPYC, Intel Xeon).", "DD-RSH-CAM band edges of the host in our DFT code (8 atoms): 7 s on 16 vCPUs (AMD EPYC).", "DD-RSH-CAM relaxation of the host's own cell in our DFT code (8 atoms): 35 s on 8 vCPUs (Intel Xeon).", "DD-RSH-CAM band edges of the host in our DFT code (8 atoms): 15 s on 8 vCPUs (AMD EPYC).", "HSE06 single point of a reference in our DFT code, 2 runs (1 to 4 atoms): 11 to 62 s each on 8 vCPUs (AMD EPYC).", "r²SCAN single point, with a search for lower states, in our DFT code, 3 runs (48 atoms): 35 to 90 s each on 8 vCPUs (Intel Xeon).", "r²SCAN single point of a reference in our DFT code, 2 runs (1 to 4 atoms): 7 to 9 s each on 8 vCPUs (Intel Xeon)."]}